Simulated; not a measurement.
{"formula": "MgB12C2", "space_group": "Imma", "property": "point defect", "of": {"defect": "Si on C's site"}, "method": {"name": "r²SCAN supercell at one k-point, searched from several starting structures in PBEsol, corrected for its size, and set against HSE06's band edges", "program": "VASP 6.6.1, with our DFT code for the band edges and the permittivity, and pydefect 0.10.1 for the correction"}, "notes": ["Charges from +2 to −2 were calculated, in a supercell of 120 atoms whose images lie 9.7 Å apart. There, at one mean-value k-point, away from Γ, VASP relaxed 15 defect structures with PBEsol, and then, with r²SCAN, the best at each charge that the defect held. A relaxation stops, often at its first step in the second functional, once it is predicted to gain under 4 meV more in the first or 8 meV in the second, and that gain is counted. One that runs out of steps may have up to 50 meV left. The size correction (after Kumagai and Oba) uses a static permittivity of 10.1 to 14.4 by axis.", "An electron that might trap itself beside it wasn't sought. Only the nearest neighbours are listed, so longer bonds may be left out.", "The remaining notes are on the crystal's structure and ground state.", "The gap in r²SCAN is typically 20 to 30% too narrow, by our tests."], "caution": "Some of these results are doubtful; see the notes after them.", "values": {"stable_charges": null, "transition_levels": null, "formation_energy_with_fermi_level_at_valence_band_top_eV": null, "formation_energy_with_fermi_level_in_mid_gap_eV": null}, "structure": {"cell": {"a": 5.603, "b": 9.802, "c": 7.916}, "sites": [["Mg", "4e", 0, 0.25, 0.1379], ["B", "8h", 0, 0.0936, 0.6814], ["B", "8h", 0, 0.1671, 0.4794], ["B", "16j", 0.1615, 0.0641, 0.3396], ["B", "16j", 0.2396, 0.085, 0.948], ["C", "8h", 0, 0.1619, 0.871]], "relaxed_in": "r²SCAN", "starting_structure": "a calculated one from the Materials Project"}, "ground_state": {"method": "r²SCAN", "program": "our DFT code", "energy_above_hull_meV_per_atom": 0, "magnetic_order": "none"}, "notes_on_the_results": {"notes": ["The band edges are HSE06's, by our DFT code, 2.9 eV apart. Aligned by the mean electrostatic potential, HSE06's valence-band top lies 0.50 eV below r²SCAN's, and its conduction-band bottom 0.03 eV above r²SCAN's, whose gap is 2.40 eV with the supercell's settings. Unless it is said below, a deep level stays put while those edges move, so its depth changes by that edge's shift.", "The defect's levels aren't settled, since the search for a trapped hole found only one that is spread over many atoms, whose depth this method can't give.", "What follows is what came out all the same, and none of it is settled. The states that are counted give no level in the gap.", "At a charge of 0, it has 1 C at 1.81 Å and 3 B at 1.85 to 1.91 Å, where C had 3 B at 1.65 Å and 1 C at 1.73 Å.", "Formation energy, not settled: 1.20 eV with the Fermi level in mid-gap (1.20 eV at the valence-band top and 1.20 eV at the conduction-band bottom), under the conditions of growth that favour the defect most, with chemical potentials, counted from the elements at 0 K, of −0.07 eV for Si and −0.52 eV for C, in equilibrium with solid Mg₂B₂₄C from the Materials Project and solid SiC from the Materials Project.", "These further numbers aren't settled. A state at a charge of +1 isn't counted, since a carrier might trap itself more deeply. If it is counted, then by r²SCAN's own states, at +2, +1 and 0, (+1/0) lies 0.07 eV above the valence-band top. A carrier in a wide orbital is counted from its band edge there, and moves with it from r²SCAN to HSE06. The energy of so spread a hole depends on the cell. At its one k-point, the perfect crystal's highest filled level lies 0.22 eV below the valence-band top."], "on_the_method": {"known_error": "This sort of defect wasn't checked systematically, but donors' levels deeper than 0.1 eV were 0.4 eV from measured ones on average, and anion vacancies' 0.6 eV; formation energies were 0.5 eV off for Schottky and Frenkel pairs, nearly all in halides, and a like calculation of neutral oxygen vacancies was 0.8 eV off."}}, "run_times": {"this_property": ["Our DFT code, r²SCAN single point (30 atoms, 45 k-points): 6 s on 4 vCPUs (AMD EPYC).", "Our DFT code, HSE06 single point with band energies (30 atoms, 45 k-points, bands at 8 k-points): 70 s on 16 vCPUs (AMD EPYC).", "Our DFT code, r²SCAN single point with band energies (30 atoms, 75 k-points, bands at 4 k-points): 7 s on 4 vCPUs (AMD EPYC).", "Our DFT code, r²SCAN DFPT Γ-point phonons, permittivity and Born charges with their ground state (30 atoms, 75 k-points, further k-points of its own for the field's response): 52 s on 16 vCPUs (AMD EPYC).", "pydefect, finite-size charge corrections, 19 runs: 2 to 5 s each on 4 vCPUs (AMD EPYC), summing to 63 s.", "Its runs, timed or not, include those on the perfect crystal, and any on an element, but not those behind its hull of competing phases."]}}